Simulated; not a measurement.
{"material": "amorphous Hf₀.₆Mg₀.₄O₁.₆ on 4H-SiC", "family": "amorphous insulators on GaN and silicon carbide", "design": {"channel": "4H-SiC", "host": "Hf", "guest": "Mg", "share": 0.4, "nitrogen": 0}, "what": "one periodic stack of amorphous Hf₀.₆Mg₀.₄O₁.₆ and 4H-SiC(0001), with two interfaces", "formula": "Hf24Mg16C120H24O76Si120", "method": "Quenched from the melt with the learned potential PET-MAD, and partly relaxed in r²SCAN with the channel's inner planes held. The barriers use this stack's line-up, HSE06 edges for the channel, and dielectric-dependent PBE0 edges for the vibrating glass. The channel is two mirrored halves, whose backs are capped with hydrogen and face each other across a gap.", "check_against_measurements": {"summary": "Barriers for holes were compared with 18 photoemission values from three groups, mostly of simple oxides on GaN. A change of insulator within one group's values was 0.63 eV off, against 1.03 eV for predicting no change, but among the metal oxides alone it was hardly better than predicting no change. Barriers for electrons failed the same check (1.6 eV off, no better than no change), and oxynitrides, the interface's own dipole and the other properties are unchecked.", "properties": {"barrier for holes": {"bar": "missed, with an error in a change of 0.63 eV, where 0.5 was allowed and predicting no change gives 1.03", "least_change_taken_as_resolved": "0.65 eV"}}, "failed": {"barrier for electrons": "an error in a change of 1.63 eV, against a bar of 0.50 and 1.60 for predicting no change"}}, "known_limit": "Against 12 measured cases on GaN and SiC, ten of this method's conduction edges were within about 0.8 eV, as often high as low. MgO's was about 3 eV too low, and that of an oxide of Al and Ti 1.5 eV too high. So a change in the barrier for electrons between insulators was no better than predicting none.", "caveats": ["By our own rule, a cell is partly crystallised if its cations' strongest Bragg peak is over half a perfect crystal's. Glassy ones have 0.15 to 0.4 of it, and some lie between.", "The hybrid's gaps of these glasses can miss those of real films by about 2 eV either way. Silica's is 9.9 eV against a measured 8.9 (Afanas'ev and Stesmans, 2000), and MgO's barriers on GaN are 2.3 eV for holes and 0.1 for electrons, against a measured 1.2 and 2.8 (Supardan and colleagues, 2019)."], "against_photoemission": "This very pair wasn't compared. In the check's HfO₂ on 4H-SiC, the insulator's conduction edge over the channel's valence edge is 0.23 eV above one group's measured value, and the barrier for holes is 0.57 eV above one group's measured value. This design may miss by another amount.", "quench_ps": 13.8, "partly_crystallised": false, "strongest_bragg_peak_of_the_cations": 0.286, "barriers_ev": {"electrons": 0.712, "holes": 2.391}, "r2scan_gap_at_one_k_point_ev": 2.724, "largest_force_left_ev_angstrom": 0.074, "structure_from_learned_potential": {"lattice_angstrom": [[9.228, 5.328, 0.0], [-9.228, 5.328, 0.0], [0.0, 0.0, 43.671]], "sites_fractional": [["Si", 0.0072, 0.5071, 0.629], ["Si", 0.1716, 0.8406, 0.6278], ["Si", 0.0008, 0.0052, 0.6281], ["Si", 0.1676, 0.3362, 0.6281], ["Si", 0.3359, 0.6682, 0.6299], ["Si", 0.3366, 0.169, 0.6269], ["Si", 0.5055, 0.502, 0.6271], ["Si", 0.6668, 0.8378, 0.6279], ["Si", 0.503, 0.003, 0.624], ["Si", 0.6726, 0.3385, 0.6273], ["Si", 0.838, 0.6721, 0.6273], ["Si", 0.832, 0.1692, 0.6277], ["C", 0.1717, 0.6719, 0.6145], ["C", 0.3348, 0.0035, 0.6123], ["C", 0.169, 0.1701, 0.6136], ["C", 0.3363, 0.502, 0.6142], ["C", 0.4997, 0.832, 0.6128], ["C", 0.5038, 0.3353, 0.6132], ["C", 0.6699, 0.6709, 0.6137], ["C", 0.8336, 0.0033, 0.6134], ["C", 0.6704, 0.1724, 0.612], ["C", 0.8395, 0.5055, 0.6135], ["C", 0.0033, 0.8385, 0.6136], ["C", 0.0014, 0.337, 0.6142], ["Si", 0.1676, 0.6675, 0.5705], ["Si", 0.3329, 0.0004, 0.5693], ["Si", 0.1668, 0.1673, 0.57], ["Si", 0.3337, 0.5005, 0.5703], ["Si", 0.4995, 0.832, 0.5698], ["Si", 0.5005, 0.3335, 0.5697], ["Si", 0.6672, 0.6675, 0.57], ["Si", 0.8332, 0.0005, 0.57], ["Si", 0.6679, 0.1681, 0.5693], ["Si", 0.8348, 0.501, 0.57], ["Si", 0.0004, 0.8341, 0.5701], ["Si", 0.0, 0.334, 0.5703], ["C", 0.1667, 0.5, 0.5556], ["C", 0.3333, 0.8333, 0.5556], ["C", 0.1667, 1.0, 0.5556], ["C", 0.3333, 0.3333, 0.5556], ["C", 0.5, 0.6667, 0.5556], ["C", 0.5, 0.1667, 0.5556], ["C", 0.6667, 0.5, 0.5556], ["C", 0.8333, 0.8333, 0.5556], ["C", 0.6667, 1.0, 0.5556], ["C", 0.8333, 0.3333, 0.5556], ["C", 0.0, 0.6667, 0.5556], ["C", 0.0, 0.1667, 0.5556], ["Si", 0.1667, 0.5, 0.5122], ["Si", 0.3333, 0.8333, 0.5122], ["Si", 0.1667, 1.0, 0.5122], ["Si", 0.3333, 0.3333, 0.5122], ["Si", 0.5, 0.6667, 0.5122], ["Si", 0.5, 0.1667, 0.5122], ["Si", 0.6667, 0.5, 0.5122], ["Si", 0.8333, 0.8333, 0.5122], ["Si", 0.6667, 1.0, 0.5122], ["Si", 0.8333, 0.3333, 0.5122], ["Si", 0.0, 0.6667, 0.5122], ["Si", 0.0, 0.1667, 0.5122], ["C", 0.1667, 0.6667, 0.4978], ["C", 0.3333, 0.0, 0.4978], ["C", 0.1667, 0.1667, 0.4978], ["C", 0.3333, 0.5, 0.4978], ["C", 0.5, 0.8333, 0.4978], ["C", 0.5, 0.3333, 0.4978], ["C", 0.6667, 0.6667, 0.4978], ["C", 0.8333, 0.0, 0.4978], ["C", 0.6667, 0.1667, 0.4978], ["C", 0.8333, 0.5, 0.4978], ["C", 0.0, 0.8333, 0.4978], ["C", 0.0, 0.3333, 0.4978], ["Si", 0.1667, 0.6667, 0.4545], ["Si", 0.3333, 0.0, 0.4545], ["Si", 0.1667, 0.1667, 0.4545], ["Si", 0.3333, 0.5, 0.4545], ["Si", 0.5, 0.8333, 0.4545], ["Si", 0.5, 0.3333, 0.4545], ["Si", 0.6667, 0.6667, 0.4545], ["Si", 0.8333, 0.0, 0.4545], ["Si", 0.6667, 0.1667, 0.4545], ["Si", 0.8333, 0.5, 0.4545], ["Si", 0.0, 0.8333, 0.4545], ["Si", 0.0, 0.3333, 0.4545], ["C", 1.0, 0.5, 0.4403], ["C", 0.1667, 0.8333, 0.4403], ["C", 0.0, 0.0, 0.4403], ["C", 0.1667, 0.3333, 0.4403], ["C", 0.3333, 0.6667, 0.4403], ["C", 0.3333, 0.1667, 0.4403], ["C", 0.5, 0.5, 0.4403], ["C", 0.6667, 0.8333, 0.4403], ["C", 0.5, 1.0, 0.4403], ["C", 0.6667, 0.3333, 0.4403], ["C", 0.8333, 0.6667, 0.4403], ["C", 0.8333, 0.1667, 0.4403], ["Si", 1.0, 0.5, 0.3969], ["Si", 0.1667, 0.8333, 0.3969], ["Si", 0.0, 0.0, 0.3969], ["Si", 0.1667, 0.3333, 0.3969], ["Si", 0.3333, 0.6667, 0.3969], ["Si", 0.3333, 0.1667, 0.3969], ["Si", 0.5, 0.5, 0.3969], ["Si", 0.6667, 0.8333, 0.3969], ["Si", 0.5, 1.0, 0.3969], ["Si", 0.6667, 0.3333, 0.3969], ["Si", 0.8333, 0.6667, 0.3969], ["Si", 0.8333, 0.1667, 0.3969], ["C", 0.1667, 0.6667, 0.3824], ["C", 0.3333, 0.0, 0.3824], ["C", 0.1667, 0.1667, 0.3824], ["C", 0.3333, 0.5, 0.3824], ["C", 0.5, 0.8333, 0.3824], ["C", 0.5, 0.3333, 0.3824], ["C", 0.6667, 0.6667, 0.3824], ["C", 0.8333, 0.0, 0.3824], ["C", 0.6667, 0.1667, 0.3824], ["C", 0.8333, 0.5, 0.3824], ["C", 0.0, 0.8333, 0.3824], ["C", 0.0, 0.3333, 0.3824], ["H", 0.1667, 0.6667, 0.3579], ["H", 0.3333, 0.0, 0.3579], ["H", 0.1667, 0.1667, 0.3579], ["H", 0.3333, 0.5, 0.3579], ["H", 0.5, 0.8333, 0.3579], ["H", 0.5, 0.3333, 0.3579], ["H", 0.6667, 0.6667, 0.3579], ["H", 0.8333, 0.0, 0.3579], ["H", 0.6667, 0.1667, 0.3579], ["H", 0.8333, 0.5, 0.3579], ["H", 0.0, 0.8333, 0.3579], ["H", 0.0, 0.3333, 0.3579], ["Si", 0.9977, 0.4972, 0.9989], ["Si", 0.1636, 0.8341, 0.9991], ["Si", 0.9988, 0.0024, 0.9983], ["Si", 0.1667, 0.3342, 0.001], ["Si", 0.3288, 0.6627, 0.9993], ["Si", 0.3333, 0.1659, 0.0002], ["Si", 0.5002, 0.4983, 0.0014], ["Si", 0.666, 0.8323, 0.0007], ["Si", 0.496, 0.9979, 0.9999], ["Si", 0.6654, 0.334, 0.9999], ["Si", 0.8318, 0.6661, 0.9981], ["Si", 0.8334, 0.1651, 0.9989], ["C", 0.1646, 0.6664, 0.0131], ["C", 0.3311, 0.9986, 0.0144], ["C", 0.1664, 0.1666, 0.014], ["C", 0.3337, 0.5006, 0.0147], ["C", 0.4963, 0.8309, 0.0136], ["C", 0.499, 0.332, 0.0147], ["C", 0.666, 0.6655, 0.0147], ["C", 0.8326, 0.9996, 0.014], ["C", 0.6653, 0.1655, 0.0134], ["C", 0.8327, 0.4996, 0.0135], ["C", 0.9983, 0.8346, 0.0133], ["C", 0.9985, 0.3321, 0.0143], ["Si", 0.1663, 0.6667, 0.0571], ["Si", 0.3327, 0.9996, 0.0576], ["Si", 0.1663, 0.1662, 0.0574], ["Si", 0.3335, 0.5005, 0.0579], ["Si", 0.499, 0.8327, 0.0574], ["Si", 0.4999, 0.333, 0.0579], ["Si", 0.667, 0.6666, 0.0577], ["Si", 0.8336, 0.0001, 0.0573], ["Si", 0.6667, 0.1666, 0.0572], ["Si", 0.8334, 0.5001, 0.0571], ["Si", 0.9996, 0.8336, 0.0569], ["Si", 0.9993, 0.3329, 0.0575], ["C", 0.1667, 0.5, 0.0719], ["C", 0.3333, 0.8333, 0.0719], ["C", 0.1667, 1.0, 0.0719], ["C", 0.3333, 0.3333, 0.0719], ["C", 0.5, 0.6667, 0.0719], ["C", 0.5, 0.1667, 0.0719], ["C", 0.6667, 0.5, 0.0719], ["C", 0.8333, 0.8333, 0.0719], ["C", 0.6667, 1.0, 0.0719], ["C", 0.8333, 0.3333, 0.0719], ["C", 0.0, 0.6667, 0.0719], ["C", 0.0, 0.1667, 0.0719], ["Si", 0.1667, 0.5, 0.1153], ["Si", 0.3333, 0.8333, 0.1153], ["Si", 0.1667, 1.0, 0.1153], ["Si", 0.3333, 0.3333, 0.1153], ["Si", 0.5, 0.6667, 0.1153], ["Si", 0.5, 0.1667, 0.1153], ["Si", 0.6667, 0.5, 0.1153], ["Si", 0.8333, 0.8333, 0.1153], ["Si", 0.6667, 1.0, 0.1153], ["Si", 0.8333, 0.3333, 0.1153], ["Si", 0.0, 0.6667, 0.1153], ["Si", 0.0, 0.1667, 0.1153], ["C", 0.1667, 0.6667, 0.1298], ["C", 0.3333, 0.0, 0.1298], ["C", 0.1667, 0.1667, 0.1298], ["C", 0.3333, 0.5, 0.1298], ["C", 0.5, 0.8333, 0.1298], ["C", 0.5, 0.3333, 0.1298], ["C", 0.6667, 0.6667, 0.1298], ["C", 0.8333, 0.0, 0.1298], ["C", 0.6667, 0.1667, 0.1298], ["C", 0.8333, 0.5, 0.1298], ["C", 0.0, 0.8333, 0.1298], ["C", 0.0, 0.3333, 0.1298], ["Si", 0.1667, 0.6667, 0.173], ["Si", 0.3333, 0.0, 0.173], ["Si", 0.1667, 0.1667, 0.173], ["Si", 0.3333, 0.5, 0.173], ["Si", 0.5, 0.8333, 0.173], ["Si", 0.5, 0.3333, 0.173], ["Si", 0.6667, 0.6667, 0.173], ["Si", 0.8333, 0.0, 0.173], ["Si", 0.6667, 0.1667, 0.173], ["Si", 0.8333, 0.5, 0.173], ["Si", 0.0, 0.8333, 0.173], ["Si", 0.0, 0.3333, 0.173], ["C", 1.0, 0.5, 0.1873], ["C", 0.1667, 0.8333, 0.1873], ["C", 0.0, 0.0, 0.1873], ["C", 0.1667, 0.3333, 0.1873], ["C", 0.3333, 0.6667, 0.1873], ["C", 0.3333, 0.1667, 0.1873], ["C", 0.5, 0.5, 0.1873], ["C", 0.6667, 0.8333, 0.1873], ["C", 0.5, 1.0, 0.1873], ["C", 0.6667, 0.3333, 0.1873], ["C", 0.8333, 0.6667, 0.1873], ["C", 0.8333, 0.1667, 0.1873], ["Si", 1.0, 0.5, 0.2306], ["Si", 0.1667, 0.8333, 0.2306], ["Si", 0.0, 0.0, 0.2306], ["Si", 0.1667, 0.3333, 0.2306], ["Si", 0.3333, 0.6667, 0.2306], ["Si", 0.3333, 0.1667, 0.2306], ["Si", 0.5, 0.5, 0.2306], ["Si", 0.6667, 0.8333, 0.2306], ["Si", 0.5, 1.0, 0.2306], ["Si", 0.6667, 0.3333, 0.2306], ["Si", 0.8333, 0.6667, 0.2306], ["Si", 0.8333, 0.1667, 0.2306], ["C", 0.1667, 0.6667, 0.2451], ["C", 0.3333, 0.0, 0.2451], ["C", 0.1667, 0.1667, 0.2451], ["C", 0.3333, 0.5, 0.2451], ["C", 0.5, 0.8333, 0.2451], ["C", 0.5, 0.3333, 0.2451], ["C", 0.6667, 0.6667, 0.2451], ["C", 0.8333, 0.0, 0.2451], ["C", 0.6667, 0.1667, 0.2451], ["C", 0.8333, 0.5, 0.2451], ["C", 0.0, 0.8333, 0.2451], ["C", 0.0, 0.3333, 0.2451], ["H", 0.1667, 0.6667, 0.2696], ["H", 0.3333, 0.0, 0.2696], ["H", 0.1667, 0.1667, 0.2696], ["H", 0.3333, 0.5, 0.2696], ["H", 0.5, 0.8333, 0.2696], ["H", 0.5, 0.3333, 0.2696], ["H", 0.6667, 0.6667, 0.2696], ["H", 0.8333, 0.0, 0.2696], ["H", 0.6667, 0.1667, 0.2696], ["H", 0.8333, 0.5, 0.2696], ["H", 0.0, 0.8333, 0.2696], ["H", 0.0, 0.3333, 0.2696], ["O", 0.085, 0.2787, 0.9086], ["O", 0.6786, 0.6724, 0.7141], ["O", 0.6949, 0.2079, 0.7188], ["Mg", 0.9934, 0.166, 0.6916], ["Hf", 0.6463, 0.2122, 0.8756], ["Mg", 0.1488, 0.7602, 0.8172], ["O", 0.0047, 0.3348, 0.7143], ["O", 0.3637, 0.4949, 0.7126], ["Hf", 0.3666, 0.8729, 0.7499], ["O", 0.0197, 0.5182, 0.6672], ["O", 0.1061, 0.5921, 0.7908], ["O", 0.4285, 0.486, 0.7811], ["Hf", 0.6364, 0.2685, 0.7585], ["Hf", 0.5199, 0.9189, 0.8156], ["O", 0.8804, 0.8872, 0.8375], ["O", 0.3229, 0.6415, 0.9605], ["O", 0.5572, 0.38, 0.7318], ["Mg", 0.9883, 0.3023, 0.7601], ["O", 0.5054, 0.1739, 0.913], ["O", 0.3379, 0.4759, 0.8373], ["O", 0.0706, 0.5495, 0.8956], ["O", 0.8615, 0.9403, 0.8969], ["O", 0.8665, 0.5337, 0.7165], ["O", 0.6554, 0.8236, 0.9633], ["Hf", 0.1904, 0.5177, 0.7056], ["O", 0.4202, 0.997, 0.7114], ["O", 0.3182, 0.5473, 0.9017], ["Hf", 0.1346, 0.4683, 0.9316], ["Hf", 0.6266, 0.021, 0.6957], ["Hf", 0.0635, 0.9701, 0.7567], ["O", 0.6892, 0.3559, 0.6649], ["O", 0.9949, 0.011, 0.6654], ["O", 0.9987, 0.78, 0.7787], ["Mg", 0.1854, 0.1882, 0.9395], ["O", 0.1724, 0.3408, 0.9636], ["O", 0.8286, 0.1619, 0.9615], ["Hf", 0.0418, 0.9485, 0.8741], ["Mg", 0.3102, 0.3543, 0.7475], ["Hf", 0.2452, 0.0149, 0.6995], ["O", 0.7412, 0.1444, 0.902], ["O", 0.6554, 0.3312, 0.9621], ["O", 0.0034, 0.0143, 0.9605], ["Hf", 0.3668, 0.731, 0.8776], ["Mg", 0.9899, 0.5967, 0.7554], ["Hf", 0.3279, 0.992, 0.9319], ["O", 0.8133, 0.3561, 0.8502], ["O", 0.6617, 0.6075, 0.8428], ["O", 0.5768, 0.0433, 0.7684], ["O", 0.831, 0.6688, 0.9614], ["O", 0.322, 0.8591, 0.9], ["O", 0.3956, 0.2701, 0.8486], ["O", 0.5156, 0.4956, 0.6651], ["O", 0.2936, 0.7141, 0.8351], ["Mg", 0.8385, 0.8501, 0.6916], ["Mg", 0.612, 0.5911, 0.7555], ["O", 0.745, 0.0211, 0.8066], ["O", 0.0348, 0.3151, 0.8091], ["Hf", 0.257, 0.3392, 0.875], ["O", 0.6627, 0.8417, 0.6658], ["O", 0.5354, 0.8445, 0.7259], ["O", 0.5568, 0.8082, 0.9035], ["O", 0.9476, 0.087, 0.7665], ["Mg", 0.6638, 0.1644, 0.9426], ["Mg", 0.977, 0.8305, 0.9389], ["O", 0.3319, 0.9222, 0.7965], ["Hf", 0.9709, 0.1084, 0.8152], ["Mg", 0.5142, 0.6787, 0.6925], ["Mg", 0.0184, 0.693, 0.6904], ["Hf", 0.683, 0.5016, 0.6961], ["O", 0.3366, 0.1701, 0.6651], ["O", 0.6947, 0.5198, 0.7886], ["O", 0.1739, 0.9248, 0.845], ["O", 0.1828, 0.6886, 0.7264], ["Mg", 0.8823, 0.102, 0.9223], ["Mg", 0.9297, 0.43, 0.8134], ["O", 0.823, 0.1691, 0.6657], ["O", 0.1609, 0.014, 0.9124], ["O", 0.4875, 0.2497, 0.7929], ["O", 0.8419, 0.3684, 0.7716], ["Hf", 0.5583, 0.3918, 0.928], ["O", 0.0232, 0.8718, 0.7143], ["O", 0.2519, 0.9868, 0.7478], ["O", 0.5116, 0.0065, 0.6602], ["O", 0.1651, 0.8461, 0.9611], ["O", 0.7123, 0.4169, 0.8971], ["O", 0.4344, 0.7548, 0.7817], ["O", 0.4873, 0.9996, 0.9619], ["O", 0.6127, 0.6003, 0.9082], ["Hf", 0.6954, 0.7699, 0.8764], ["O", 0.9451, 0.6305, 0.8333], ["O", 0.2043, 0.177, 0.7193], ["O", 0.3366, 0.1653, 0.9623], ["O", 0.3353, 0.6555, 0.6679], ["O", 0.8416, 0.6762, 0.6655], ["Hf", 0.7189, 0.9486, 0.759], ["O", 0.5032, 0.4965, 0.9631], ["Mg", 0.853, 0.3502, 0.6912], ["Hf", 0.51, 0.6696, 0.9378], ["Hf", 0.3285, 0.0898, 0.8202], ["O", 0.0078, 0.491, 0.9616], ["O", 0.9286, 0.7414, 0.8919], ["Hf", 0.905, 0.5512, 0.8773], ["O", 0.7418, 0.7877, 0.7747], ["O", 0.0951, 0.153, 0.8554], ["O", 0.5599, 0.8104, 0.8486], ["O", 0.1647, 0.335, 0.666], ["O", 0.8104, 0.0063, 0.716], ["O", 0.3604, 0.3195, 0.91], ["O", 0.1547, 0.0939, 0.7971], ["Hf", 0.5077, 0.4362, 0.8179], ["Hf", 0.2733, 0.5537, 0.798], ["O", 0.1738, 0.8532, 0.6657], ["Mg", 0.3312, 0.3335, 0.6852], ["Hf", 0.8285, 0.7084, 0.8098], ["O", 0.5087, 0.0705, 0.8425], ["O", 0.1926, 0.4492, 0.7565]]}, "structure_after_r2scan": {"lattice_angstrom": [[9.228, 5.328, 0.0], [-9.228, 5.328, 0.0], [0.0, 0.0, 43.671]], "sites_fractional": [["Si", 0.0056, 0.5061, 0.6282], ["Si", 0.1702, 0.8397, 0.6282], ["Si", 0.0005, 0.0049, 0.6285], ["Si", 0.1663, 0.3356, 0.6275], ["Si", 0.3366, 0.669, 0.6282], ["Si", 0.3359, 0.1677, 0.6272], ["Si", 0.5039, 0.5011, 0.6272], ["Si", 0.6661, 0.8369, 0.628], ["Si", 0.5019, 0.0019, 0.6246], ["Si", 0.6712, 0.3375, 0.6272], ["Si", 0.8361, 0.6709, 0.6274], ["Si", 0.8315, 0.1687, 0.6282], ["C", 0.1705, 0.6717, 0.6141], ["C", 0.3341, 0.0023, 0.6125], ["C", 0.1683, 0.1695, 0.6136], ["C", 0.3356, 0.5013, 0.6137], ["C", 0.5003, 0.833, 0.6124], ["C", 0.5028, 0.3348, 0.6132], ["C", 0.6685, 0.6697, 0.6137], ["C", 0.8333, 0.003, 0.6137], ["C", 0.6692, 0.1712, 0.6124], ["C", 0.8382, 0.5047, 0.6134], ["C", 0.0021, 0.8378, 0.6139], ["C", 0.0001, 0.3362, 0.614], ["Si", 0.1674, 0.6677, 0.5703], ["Si", 0.3328, 0.0001, 0.5696], ["Si", 0.1667, 0.167, 0.5701], ["Si", 0.3338, 0.5001, 0.5701], ["Si", 0.4998, 0.8324, 0.5696], ["Si", 0.5003, 0.3333, 0.5699], ["Si", 0.6669, 0.6673, 0.5701], ["Si", 0.8331, 0.0004, 0.5702], ["Si", 0.6676, 0.1679, 0.5696], ["Si", 0.8345, 0.5008, 0.57], ["Si", 0.0003, 0.8342, 0.5703], ["Si", 0.9996, 0.3336, 0.5702], ["C", 0.1667, 0.5, 0.5556], ["C", 0.3333, 0.8333, 0.5556], ["C", 0.1667, 1.0, 0.5556], ["C", 0.3333, 0.3333, 0.5556], ["C", 0.5, 0.6667, 0.5556], ["C", 0.5, 0.1667, 0.5556], ["C", 0.6667, 0.5, 0.5556], ["C", 0.8333, 0.8333, 0.5556], ["C", 0.6667, 1.0, 0.5556], ["C", 0.8333, 0.3333, 0.5556], ["C", 0.0, 0.6667, 0.5556], ["C", 0.0, 0.1667, 0.5556], ["Si", 0.1667, 0.5, 0.5122], ["Si", 0.3333, 0.8333, 0.5122], ["Si", 0.1667, 1.0, 0.5122], ["Si", 0.3333, 0.3333, 0.5122], ["Si", 0.5, 0.6667, 0.5122], ["Si", 0.5, 0.1667, 0.5122], ["Si", 0.6667, 0.5, 0.5122], ["Si", 0.8333, 0.8333, 0.5122], ["Si", 0.6667, 1.0, 0.5122], ["Si", 0.8333, 0.3333, 0.5122], ["Si", 0.0, 0.6667, 0.5122], ["Si", 0.0, 0.1667, 0.5122], ["C", 0.1667, 0.6667, 0.4978], ["C", 0.3333, 0.0, 0.4978], ["C", 0.1667, 0.1667, 0.4978], ["C", 0.3333, 0.5, 0.4978], ["C", 0.5, 0.8333, 0.4978], ["C", 0.5, 0.3333, 0.4978], ["C", 0.6667, 0.6667, 0.4978], ["C", 0.8333, 0.0, 0.4978], ["C", 0.6667, 0.1667, 0.4978], ["C", 0.8333, 0.5, 0.4978], ["C", 0.0, 0.8333, 0.4978], ["C", 0.0, 0.3333, 0.4978], ["Si", 0.1667, 0.6667, 0.4545], ["Si", 0.3333, 0.0, 0.4545], ["Si", 0.1667, 0.1667, 0.4545], ["Si", 0.3333, 0.5, 0.4545], ["Si", 0.5, 0.8333, 0.4545], ["Si", 0.5, 0.3333, 0.4545], ["Si", 0.6667, 0.6667, 0.4545], ["Si", 0.8333, 0.0, 0.4545], ["Si", 0.6667, 0.1667, 0.4545], ["Si", 0.8333, 0.5, 0.4545], ["Si", 0.0, 0.8333, 0.4545], ["Si", 0.0, 0.3333, 0.4545], ["C", 1.0, 0.5, 0.4403], ["C", 0.1667, 0.8333, 0.4403], ["C", 0.0, 0.0, 0.4403], ["C", 0.1667, 0.3333, 0.4403], ["C", 0.3333, 0.6667, 0.4403], ["C", 0.3333, 0.1667, 0.4403], ["C", 0.5, 0.5, 0.4403], ["C", 0.6667, 0.8333, 0.4403], ["C", 0.5, 1.0, 0.4403], ["C", 0.6667, 0.3333, 0.4403], ["C", 0.8333, 0.6667, 0.4403], ["C", 0.8333, 0.1667, 0.4403], ["Si", 1.0, 0.5, 0.3969], ["Si", 0.1667, 0.8333, 0.3969], ["Si", 0.0, 0.0, 0.3969], ["Si", 0.1667, 0.3333, 0.3969], ["Si", 0.3333, 0.6667, 0.3969], ["Si", 0.3333, 0.1667, 0.3969], ["Si", 0.5, 0.5, 0.3969], ["Si", 0.6667, 0.8333, 0.3969], ["Si", 0.5, 1.0, 0.3969], ["Si", 0.6667, 0.3333, 0.3969], ["Si", 0.8333, 0.6667, 0.3969], ["Si", 0.8333, 0.1667, 0.3969], ["C", 0.1667, 0.6667, 0.3824], ["C", 0.3333, 0.0, 0.3824], ["C", 0.1667, 0.1667, 0.3824], ["C", 0.3333, 0.5, 0.3824], ["C", 0.5, 0.8333, 0.3824], ["C", 0.5, 0.3333, 0.3824], ["C", 0.6667, 0.6667, 0.3824], ["C", 0.8333, 0.0, 0.3824], ["C", 0.6667, 0.1667, 0.3824], ["C", 0.8333, 0.5, 0.3824], ["C", 0.0, 0.8333, 0.3824], ["C", 0.0, 0.3333, 0.3824], ["H", 0.1667, 0.6667, 0.3579], ["H", 0.3333, 0.0, 0.3579], ["H", 0.1667, 0.1667, 0.3579], ["H", 0.3333, 0.5, 0.3579], ["H", 0.5, 0.8333, 0.3579], ["H", 0.5, 0.3333, 0.3579], ["H", 0.6667, 0.6667, 0.3579], ["H", 0.8333, 0.0, 0.3579], ["H", 0.6667, 0.1667, 0.3579], ["H", 0.8333, 0.5, 0.3579], ["H", 0.0, 0.8333, 0.3579], ["H", 0.0, 0.3333, 0.3579], ["Si", 0.9974, 0.4949, 0.9992], ["Si", 0.1618, 0.8306, 0.9999], ["Si", 0.9976, 0.9995, 0.999], ["Si", 0.1653, 0.331, 0.001], ["Si", 0.328, 0.6599, 0.9996], ["Si", 0.3324, 0.1635, 0.0001], ["Si", 0.4986, 0.4951, 0.0019], ["Si", 0.6646, 0.8291, 0.0009], ["Si", 0.4949, 0.9949, 0.0004], ["Si", 0.6643, 0.331, 0.0001], ["Si", 0.8306, 0.6636, 0.9985], ["Si", 0.8321, 0.1624, 0.9987], ["C", 0.164, 0.664, 0.0134], ["C", 0.3302, 0.9965, 0.0145], ["C", 0.1658, 0.1644, 0.0141], ["C", 0.3321, 0.4976, 0.0148], ["C", 0.4956, 0.8285, 0.0138], ["C", 0.4982, 0.3294, 0.0149], ["C", 0.6647, 0.6629, 0.0149], ["C", 0.8312, 0.9971, 0.014], ["C", 0.6646, 0.1631, 0.0135], ["C", 0.8319, 0.4971, 0.0135], ["C", 0.997, 0.832, 0.0139], ["C", 0.9975, 0.3293, 0.0143], ["Si", 0.1662, 0.6662, 0.0572], ["Si", 0.3325, 0.9994, 0.0576], ["Si", 0.1663, 0.1659, 0.0575], ["Si", 0.3332, 0.4999, 0.0579], ["Si", 0.4987, 0.8322, 0.0574], ["Si", 0.4997, 0.3325, 0.0579], ["Si", 0.6668, 0.6661, 0.0577], ["Si", 0.8332, 0.9996, 0.0573], ["Si", 0.6666, 0.1661, 0.0572], ["Si", 0.8333, 0.4996, 0.0571], ["Si", 0.9992, 0.8332, 0.0571], ["Si", 0.999, 0.3323, 0.0574], ["C", 0.1667, 0.5, 0.0719], ["C", 0.3333, 0.8333, 0.0719], ["C", 0.1667, 1.0, 0.0719], ["C", 0.3333, 0.3333, 0.0719], ["C", 0.5, 0.6667, 0.0719], ["C", 0.5, 0.1667, 0.0719], ["C", 0.6667, 0.5, 0.0719], ["C", 0.8333, 0.8333, 0.0719], ["C", 0.6667, 1.0, 0.0719], ["C", 0.8333, 0.3333, 0.0719], ["C", 0.0, 0.6667, 0.0719], ["C", 0.0, 0.1667, 0.0719], ["Si", 0.1667, 0.5, 0.1153], ["Si", 0.3333, 0.8333, 0.1153], ["Si", 0.1667, 1.0, 0.1153], ["Si", 0.3333, 0.3333, 0.1153], ["Si", 0.5, 0.6667, 0.1153], ["Si", 0.5, 0.1667, 0.1153], ["Si", 0.6667, 0.5, 0.1153], ["Si", 0.8333, 0.8333, 0.1153], ["Si", 0.6667, 1.0, 0.1153], ["Si", 0.8333, 0.3333, 0.1153], ["Si", 0.0, 0.6667, 0.1153], ["Si", 0.0, 0.1667, 0.1153], ["C", 0.1667, 0.6667, 0.1298], ["C", 0.3333, 0.0, 0.1298], ["C", 0.1667, 0.1667, 0.1298], ["C", 0.3333, 0.5, 0.1298], ["C", 0.5, 0.8333, 0.1298], ["C", 0.5, 0.3333, 0.1298], ["C", 0.6667, 0.6667, 0.1298], ["C", 0.8333, 0.0, 0.1298], ["C", 0.6667, 0.1667, 0.1298], ["C", 0.8333, 0.5, 0.1298], ["C", 0.0, 0.8333, 0.1298], ["C", 0.0, 0.3333, 0.1298], ["Si", 0.1667, 0.6667, 0.173], ["Si", 0.3333, 0.0, 0.173], ["Si", 0.1667, 0.1667, 0.173], ["Si", 0.3333, 0.5, 0.173], ["Si", 0.5, 0.8333, 0.173], ["Si", 0.5, 0.3333, 0.173], ["Si", 0.6667, 0.6667, 0.173], ["Si", 0.8333, 0.0, 0.173], ["Si", 0.6667, 0.1667, 0.173], ["Si", 0.8333, 0.5, 0.173], ["Si", 0.0, 0.8333, 0.173], ["Si", 0.0, 0.3333, 0.173], ["C", 1.0, 0.5, 0.1873], ["C", 0.1667, 0.8333, 0.1873], ["C", 0.0, 0.0, 0.1873], ["C", 0.1667, 0.3333, 0.1873], ["C", 0.3333, 0.6667, 0.1873], ["C", 0.3333, 0.1667, 0.1873], ["C", 0.5, 0.5, 0.1873], ["C", 0.6667, 0.8333, 0.1873], ["C", 0.5, 1.0, 0.1873], ["C", 0.6667, 0.3333, 0.1873], ["C", 0.8333, 0.6667, 0.1873], ["C", 0.8333, 0.1667, 0.1873], ["Si", 1.0, 0.5, 0.2306], ["Si", 0.1667, 0.8333, 0.2306], ["Si", 0.0, 0.0, 0.2306], ["Si", 0.1667, 0.3333, 0.2306], ["Si", 0.3333, 0.6667, 0.2306], ["Si", 0.3333, 0.1667, 0.2306], ["Si", 0.5, 0.5, 0.2306], ["Si", 0.6667, 0.8333, 0.2306], ["Si", 0.5, 1.0, 0.2306], ["Si", 0.6667, 0.3333, 0.2306], ["Si", 0.8333, 0.6667, 0.2306], ["Si", 0.8333, 0.1667, 0.2306], ["C", 0.1667, 0.6667, 0.2451], ["C", 0.3333, 0.0, 0.2451], ["C", 0.1667, 0.1667, 0.2451], ["C", 0.3333, 0.5, 0.2451], ["C", 0.5, 0.8333, 0.2451], ["C", 0.5, 0.3333, 0.2451], ["C", 0.6667, 0.6667, 0.2451], ["C", 0.8333, 0.0, 0.2451], ["C", 0.6667, 0.1667, 0.2451], ["C", 0.8333, 0.5, 0.2451], ["C", 0.0, 0.8333, 0.2451], ["C", 0.0, 0.3333, 0.2451], ["H", 0.1667, 0.6667, 0.2696], ["H", 0.3333, 0.0, 0.2696], ["H", 0.1667, 0.1667, 0.2696], ["H", 0.3333, 0.5, 0.2696], ["H", 0.5, 0.8333, 0.2696], ["H", 0.5, 0.3333, 0.2696], ["H", 0.6667, 0.6667, 0.2696], ["H", 0.8333, 0.0, 0.2696], ["H", 0.6667, 0.1667, 0.2696], ["H", 0.8333, 0.5, 0.2696], ["H", 0.0, 0.8333, 0.2696], ["H", 0.0, 0.3333, 0.2696], ["O", 0.0779, 0.2659, 0.9084], ["O", 0.6752, 0.6693, 0.7145], ["O", 0.6937, 0.2131, 0.7182], ["Mg", 0.9941, 0.1658, 0.6931], ["Hf", 0.6278, 0.1943, 0.8757], ["Mg", 0.1506, 0.7378, 0.8164], ["O", 0.0141, 0.3432, 0.7165], ["O", 0.3485, 0.4938, 0.7136], ["Hf", 0.3643, 0.8694, 0.7491], ["O", 0.0183, 0.5163, 0.6667], ["O", 0.1139, 0.5654, 0.791], ["O", 0.4591, 0.4998, 0.7818], ["Hf", 0.6383, 0.2611, 0.759], ["Hf", 0.5154, 0.899, 0.8159], ["O", 0.8738, 0.8617, 0.8386], ["O", 0.3229, 0.6377, 0.9608], ["O", 0.5548, 0.38, 0.7324], ["Mg", 0.9905, 0.2825, 0.7625], ["O", 0.4934, 0.1585, 0.9136], ["O", 0.3357, 0.456, 0.8366], ["O", 0.0446, 0.5189, 0.8966], ["O", 0.8626, 0.9271, 0.8984], ["O", 0.8627, 0.5293, 0.7167], ["O", 0.6527, 0.817, 0.9636], ["Hf", 0.1873, 0.5202, 0.6991], ["O", 0.42, 0.0058, 0.7129], ["O", 0.3114, 0.5401, 0.9013], ["Hf", 0.1298, 0.4588, 0.9318], ["Hf", 0.6247, 0.0237, 0.6964], ["Hf", 0.0338, 0.927, 0.7592], ["O", 0.6878, 0.3549, 0.6648], ["O", 0.9956, 0.0118, 0.6659], ["O", 0.0019, 0.7448, 0.7802], ["Mg", 0.1781, 0.1772, 0.9395], ["O", 0.1699, 0.3341, 0.9634], ["O", 0.8257, 0.1575, 0.9613], ["Hf", 0.0411, 0.9298, 0.8741], ["Mg", 0.331, 0.3489, 0.7478], ["Hf", 0.2361, 0.0141, 0.7005], ["O", 0.7302, 0.1311, 0.9012], ["O", 0.6517, 0.3236, 0.9624], ["O", 0.0022, 0.0098, 0.9613], ["Hf", 0.378, 0.7269, 0.878], ["Mg", 0.9947, 0.5705, 0.7554], ["Hf", 0.3223, 0.9769, 0.9329], ["O", 0.7845, 0.3414, 0.8491], ["O", 0.6643, 0.5826, 0.8438], ["O", 0.5805, 0.04, 0.7675], ["O", 0.8296, 0.667, 0.9619], ["O", 0.3214, 0.8439, 0.9016], ["O", 0.3906, 0.2486, 0.8483], ["O", 0.5108, 0.4946, 0.6655], ["O", 0.3075, 0.7095, 0.8348], ["Mg", 0.833, 0.8489, 0.691], ["Mg", 0.6341, 0.5827, 0.7562], ["O", 0.7316, 0.9844, 0.8053], ["O", 0.9899, 0.2695, 0.8147], ["Hf", 0.2449, 0.3204, 0.8745], ["O", 0.6613, 0.8382, 0.6657], ["O", 0.5296, 0.8404, 0.7241], ["O", 0.5627, 0.7994, 0.9038], ["O", 0.9384, 0.0659, 0.7669], ["Mg", 0.6597, 0.1578, 0.9424], ["Mg", 0.9715, 0.8287, 0.9395], ["O", 0.3294, 0.9059, 0.7954], ["Hf", 0.9561, 0.0775, 0.8156], ["Mg", 0.5116, 0.6778, 0.6933], ["Mg", 0.0107, 0.6923, 0.6908], ["Hf", 0.679, 0.4971, 0.6958], ["O", 0.3353, 0.1684, 0.6649], ["O", 0.7006, 0.4959, 0.7895], ["O", 0.1717, 0.9018, 0.8455], ["O", 0.1839, 0.6759, 0.7264], ["Mg", 0.8745, 0.0916, 0.9215], ["Mg", 0.9224, 0.409, 0.8145], ["O", 0.8253, 0.1717, 0.6663], ["O", 0.153, 0.9941, 0.9132], ["O", 0.4731, 0.2325, 0.7912], ["O", 0.8442, 0.3539, 0.7715], ["Hf", 0.5445, 0.3751, 0.929], ["O", 0.0105, 0.8646, 0.7141], ["O", 0.2299, 0.9618, 0.7474], ["O", 0.5084, 0.0013, 0.6609], ["O", 0.161, 0.8395, 0.9621], ["O", 0.6988, 0.3972, 0.8989], ["O", 0.4505, 0.7522, 0.7796], ["O", 0.4851, 0.9937, 0.9624], ["O", 0.6035, 0.5828, 0.9091], ["Hf", 0.7007, 0.7523, 0.8775], ["O", 0.9503, 0.6087, 0.8337], ["O", 0.2137, 0.1817, 0.7173], ["O", 0.3361, 0.163, 0.9621], ["O", 0.3376, 0.6576, 0.666], ["O", 0.8368, 0.6725, 0.6655], ["Hf", 0.7096, 0.9251, 0.7588], ["O", 0.4983, 0.4889, 0.9636], ["Mg", 0.854, 0.3503, 0.6921], ["Hf", 0.508, 0.6619, 0.9386], ["Hf", 0.319, 0.0686, 0.8196], ["O", 0.009, 0.4884, 0.962], ["O", 0.9075, 0.7203, 0.8899], ["Hf", 0.8863, 0.5275, 0.8777], ["O", 0.7782, 0.7831, 0.7728], ["O", 0.0908, 0.1292, 0.856], ["O", 0.5655, 0.7944, 0.849], ["O", 0.1625, 0.3375, 0.6655], ["O", 0.8052, 0.0054, 0.7164], ["O", 0.3489, 0.3046, 0.9092], ["O", 0.1359, 0.0544, 0.7981], ["Hf", 0.5085, 0.4172, 0.8181], ["Hf", 0.2926, 0.545, 0.7979], ["O", 0.1696, 0.8497, 0.6661], ["Mg", 0.3272, 0.3322, 0.6852], ["Hf", 0.8325, 0.6827, 0.8115], ["O", 0.4989, 0.0487, 0.8425], ["O", 0.1943, 0.3826, 0.7693]]}, "definitions": "The barrier for holes is the channel's valence edge less the insulator's, and that for electrons is the insulator's conduction edge less the channel's. By our own rule, the glass's valence edge passes over one filled level for every 20 anions, which in oxides usually puts it 0.2 to 0.7 eV under the highest, and with nitrogen can put it further. Its conduction edge passes over up to as many empty levels that are spread over fewer than ten atoms.", "run_times": ["r²SCAN and HSE06 on the channel's crystal (8 atoms): 8 s on 16 vCPUs (Intel Xeon).", "melt, quench and vibrations of the glass with PET-MAD, 6 runs (104 atoms): 1,534 to 2,556 s each on 4 vCPUs (AMD EPYC).", "r²SCAN relaxation of the glass in the DFT code, 6 runs (104 atoms): 89 to 651 s each on 16 vCPUs (AMD EPYC, Intel Xeon).", "levels of the glass in the DFT code, once with HSE06 and twice with dielectric-dependent PBE0, 6 runs (104 atoms): 507 to 1,567 s each on 16 vCPUs (AMD EPYC, Intel Xeon).", "melt and quench of the insulator on the channel with PET-MAD, 10 runs (284 atoms): 724 to 2,176 s each on 16 vCPUs (AMD EPYC, Intel Xeon).", "r²SCAN relaxation of the stack in the DFT code, 10 runs (380 atoms): 258 to 568 s each on 16 vCPUs (AMD EPYC, Intel Xeon)."]}